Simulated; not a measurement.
{"formula": "CaY3Ru", "space_group": "C2/m", "property": "magnetic ground state among collinear orders", "method": {"name": "r²SCAN", "program": "dft", "known_error": "On metals with no moment on V to Ni or in an f shell in our tests, it told rightly whether a magnet has a net moment or is an antiferromagnet in 4 of 7, gave moments to 7 of 18 that have no magnetic order, and made weak magnets' moments several times too large. Its competing phases and elements may have used any of our builds. Put on one zero, their energies agreed within 0.13 meV per atom in nine of ten, but about one magnetic run in fifty ended in another state."}, "notes": ["The moments are spins alone, and a site's is that within a sphere whose radius is about 0.4 of its atom's shortest bond.", "A label such as Y2 counts that element's sites, in the structure's order.", "The polarisation is averaged over about 0.1 eV."], "caution": "Some of these results are doubtful; see the notes after them.", "values": {"magnetic_order": "ferromagnetic", "kind_of_order_is_decided_in_this_method": false, "net_moment_μB_per_formula_unit": 0.8, "magnetisation_T": 0.062, "site_moments_μB": {"Ca": 0.1, "Y2": 0.07, "Y3": 0.1}, "spin_polarisation_at_fermi_level_percent": 15, "list_of_orders": [{"order": "parallel spins", "energy_meV_per_magnetic_atom": -19.2}, {"order": "no moments", "energy_meV_per_magnetic_atom": 0}]}, "structure": {"cell": {"a": 18.846, "b": 3.895, "c": 8.359, "beta": 98.21}, "sites": [["Ca", "4i", 0.0118, 0, 0.2087], ["Y", "4i", 0.2108, 0, 0.3361], ["Y", "4i", 0.3322, 0, 0.0308], ["Y", "4i", 0.4005, 0, 0.4348], ["Ru", "4i", 0.1932, 0, 0.7263]], "relaxed_in": "r²SCAN", "starting_structure": "a calculated one from the Alexandria database"}, "ground_state": {"method": "r²SCAN", "program": "dft", "energy_above_hull_meV_per_atom": 78}, "notes_on_the_results": {"notes": ["A rougher run with slight opposed spins ended close enough in energy to parallel spins that those may not be the lowest, so the kind of order isn't decided.", "By their coarse meshes of k-points, the list's energies can be several meV off.", "DFT often gives a metal weak moments that the real one lacks, so this one's may not be real.", "This is the lowest state found from ten collinear starts. The list's distances and energies, per magnetic atom, are from rougher runs with fewer k-points, on the structure relaxed from parallel spins. With the two compared states relaxed and with the full k-points, the best other state lies 21 meV per magnetic atom higher. Most of the moment lies outside the spheres of the atoms that count as magnetic, so these energies aren't couplings between those atoms' spins. One rougher run, whose opposed spins are slight within the atomic spheres, ended 6.1 meV per magnetic atom above parallel spins, and isn't counted among the other states. So parallel spins may lead by less or not at all. The atoms that count as magnetic here are 2/3 of the Y."]}}